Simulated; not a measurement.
{"formula": "Cs3Na2UCl9", "space_group": "P-3m1", "property": "relaxed structure and formation energy", "method": {"name": "r²SCAN+U (U = 1 eV on uranium)", "program": "dft", "known_error": "On oxides and halides of Ce and uranium in our tests, it missed measured formation enthalpies by 0.04 eV per atom on average."}, "notes": ["A learned potential took the relaxation's first steps, and DFT finished it. No distortion of lower symmetry was looked for, except any that an order of spins or orbitals brings, so the crystal may be unstable against one.", "The values with spin–orbit coupling rest on a further run, with no atom moved and the spins started along c. All the others leave it out.", "The hull is built from a list of measured and predicted phases of these elements, in the same method. Most of those were relaxed by a learned potential and then loosely by DFT, which in a few left the potential's cell as it was.", "The energies of the metals with a U, and of O₂, F₂ and Cl₂, each have a shift that is fitted to measured formation enthalpies.", "A label such as Cs1 counts that element's sites, in the structure's order.", "The formation energy is relative to bcc Cs, bcc Na, uranium's fitted energy and Cl₂'s fitted energy.", "Our list of phases has no other structure of this formula, so none was compared.", "The moments on uranium are the spins alone, without the orbital moment, which opposes the spin and is usually as large or larger. The real moments on uranium, and their order, may be quite different, or they may vanish.", "Uranium has no stable isotope, so this crystal is radioactive.", "The formation energy isn't corrected for spin–orbit coupling.", "In our tests on UO₂, CeO₂ and CeF₃, the gap in r²SCAN+U was about 1 to 3 eV too narrow (against the measured gaps in Chen and Kaltsoyannis, J. Phys. Chem. C 126, 11426, 2022; Lukens et al., Chemical Science, 2023; and Itoh et al., Journal of Luminescence, 2009).", "With spin–orbit coupling a gap in r²SCAN+U is usually too narrow, so it needn't be nearer the real one than the gap without.", "r²SCAN+U can choose the wrong magnetic order, or give one to a crystal that really has none."], "caution": "Some of these results are doubtful; see the notes after them.", "values": {"formation_energy_eV_per_atom": -2.2, "energy_above_hull_meV_per_atom": 25, "band_gap_eV": 1.87, "gap_is_direct": false, "least_direct_gap_eV": 1.92, "density_g_per_cm3": 3.43, "volume_Å3_per_atom": 32.37, "magnetic_order": "ferromagnetic", "kind_of_order_is_decided_in_this_method": false, "net_moment_μB_per_formula_unit": 2.0, "band_gap_with_spin_orbit_eV": 1.76, "dimensions_of_bonding": 3, "is_polar": false, "nearest_neighbours_Å": {"Na–Cl": 2.63, "U–Cl": 2.63, "Cs–Cl": 3.46}, "neighbours": {"Cs1": "12 Cl (6 at 3.83 and 6 at 3.92 Å) [CsCl₁₂ cuboctahedron]", "Cs2": "12 Cl (3 at 3.46, 6 at 3.88 and 3 at 4.27 Å) and 1 Na at 4.09 Å [CsCl₁₂ cuboctahedron]", "Na": "6 Cl (3 at 2.63 and 3 at 2.92 Å) [NaCl₆ octahedron, uneven bonds, angles 84 to 93°]", "U": "6 Cl at 2.63 Å [UCl₆ octahedron]", "Cl1": "2 Na at 2.63 Å (180° apart) and 4 Cs (2 at 3.46 and 2 at 3.83 Å)", "Cl2": "1 U at 2.63 Å, 1 Na at 2.92 Å and 4 Cs (2 at 3.88, 1 at 3.92 and 1 at 4.27 Å)"}, "lowest_mixture_of_other_formulas": [{"formula": "Cs2UCl6", "space_group": "P-3m1", "share_of_atoms": 0.6, "formation_energy_eV_per_atom": -2.285, "structure_is_from": "the Materials Project"}, {"formula": "NaCl", "space_group": "Fm-3m", "share_of_atoms": 0.267, "formation_energy_eV_per_atom": -2.086, "structure_is_from": "the Materials Project"}, {"formula": "CsCl", "space_group": "Pm-3m", "share_of_atoms": 0.133, "formation_energy_eV_per_atom": -2.236, "structure_is_from": "the Materials Project"}], "energy_above_that_mixture_meV_per_atom": 25}, "structure": {"cell": {"a": 7.661, "c": 9.554}, "sites": [["Cs", "1a", 0, 0, 0], ["Cs", "2d", "1/3", "2/3", 0.2784], ["Na", "2d", "1/3", "2/3", 0.8507], ["U", "1b", 0, 0, 0.5], ["Cl", "3e", 0.5, 0, 0], ["Cl", "6i", 0.1625, 0.8375, 0.6577]], "relaxed_in": "r²SCAN+U (U = 1 eV on uranium)", "before_relaxation": {"source": "a calculated one from the Alexandria database", "space_group": "P-3m1", "cell": {"a": 7.791, "c": 9.767}, "sites": [["Cs", "1a", 0, 0, 0], ["Cs", "2d", "1/3", "2/3", 0.2716], ["Na", "2d", "1/3", "2/3", 0.8526], ["U", "1b", 0, 0, 0.5], ["Cl", "3e", 0.5, 0, 0], ["Cl", "6i", 0.1588, 0.8412, 0.6562]]}}, "notes_on_the_results": {"notes": ["Through its 6 Cl, Na shares corners with 3 Na (Na–Cl–Na 180°) and 3 U. Through its 6 Cl, U shares corners with 6 Na. That count leaves out Cs.", "The magnetic order is undecided, since the lowest states are too close to rank with confidence. The spins lie 7.7 Å or more apart and hardly couple, so they would be paramagnetic at all but the lowest temperatures.", "The gap depends on the order: in r²SCAN+U and on the same k-points, another state, with opposed spins and no net moment, has a gap that is 0.05 eV wider.", "An order of the f orbitals shifts atoms by up to 0.01 Å, which is averaged out in the structure that is given.", "Occupations of the f shells' natural orbitals, out of 1 for each spin, with U = 1 eV on uranium: U, majority 1.00 × 2, 0.14 × 2, 0.07, 0.04 × 2 and minority 0.09 × 2, 0.08, 0.04 × 2, 0.03, 0.00. These 5f orbitals are found without spin–orbit coupling, which would mix them, so the real states are combinations of them.", "The electrons with a U may settle in several states, and this is the lowest that a search found in this cell. The orbitals with a U have less symmetry than the starting structure, and the atoms were free to follow.", "The band gap is indirect, from L to M. Both edges of the gap belong to the majority spin. The least direct gap within one spin lies at M."]}, "run_times": {"relaxation_and_ground_state": ["The learned potential PET-OMat, first guess at the structure, which DFT may not use (15 atoms): 13 s on 4 vCPUs (Intel Xeon).", "r²SCAN+U single point, 13 runs (15 atoms): from 13 s (18 k-points, light settings) to 3.7 min (18 k-points, spin-polarised) on 4 vCPUs (Intel Xeon), summing to 17 min.", "r²SCAN+U single point, 4 runs (spin-polarised, light settings): from 12 s (30 atoms, 9 k-points) to 48 s (30 atoms, 16 k-points) on 16 vCPUs (Intel Xeon), summing to 1.7 min.", "r²SCAN+U search for the lowest filling of the orbitals, 3 runs (15 atoms, 9 k-points, spin-polarised, light settings): 26 s to 9.3 min each on 4 vCPUs (Intel Xeon), summing to 12 min.", "r²SCAN+U relaxation, 6 runs (spin-polarised): from 26 s (15 atoms, 18 k-points, 4 steps) to 5.3 min (15 atoms, 18 k-points, 12 steps) on 16 vCPUs, summing to 15 min.", "r²SCAN+U single point with band energies, 3 runs (15 atoms, spin-polarised): from 19 s (18 k-points, bands at 13 k-points) to 84 s (128 k-points, bands at 65 k-points) on 16 vCPUs (Intel Xeon), summing to 3.0 min.", "r²SCAN+U+SOC single point with band energies, 2 runs (15 atoms, 18 k-points): 1.7 min (bands at 13 k-points) and 18 min (with a search for the band edges over many further k-points) on 16 vCPUs (Intel Xeon).", "Together these used 12 vCPU-hours."]}}